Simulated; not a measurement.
{"formula": "IrAl0.5Y0.5", "space_group": "Pm-3m", "property": "random alloy", "of": {"alloy": "IrAl1-xYx", "x": 0.5}, "method": {"name": "r²SCAN on a special quasirandom cell of 60 atoms, at 0 K and without the entropy of mixing", "program": "The DFT code, and icet 4.0 for the arrangement", "known_error": "We have no test on such alloys, and in our tests on eight alloys of two metals, the mixing energy missed the measured or fitted one by 17 meV per atom on average, and by 48 in Cu–Au."}, "notes": ["Those differ slightly, which adds to the error of any difference between the runs, and can by itself fail a check.", "The cell's spins were started in the antiferromagnetic order that was found for YIr. No other start was tried, so a lower state may exist, and a real alloy's spins may be disordered. The mixing energy is taken from each end member's own lowest state, which for IrAl has no moments.", "The distances are means over each shared site's 8 nearest atoms.", "Our list of phases has no other structure of this formula, so none was compared."], "values": {"mixing_energy_meV_per_atom": 165.9, "interaction_parameter_eV_per_shared_site": 1.327, "formation_energy_eV_per_atom": -0.784, "net_spin_moment_μB_per_atom": 0.0, "density_g_per_cm3": 12.41, "volume_Å3_per_atom": 16.73, "volume_above_vegards_law_percent": 1.9, "mean_nearest_neighbour_distances_Å": {"Ir–Al": 2.72, "Ir–Y": 2.88}}, "structure": {"cell": {"a": 3.225}, "sites": [["Ir", "1a", 0, 0, 0], [{"Al": 0.5, "Y": 0.5}, "1b", 0.5, 0.5, 0.5]], "relaxed_in": "r²SCAN", "starting_structure": "one between the relaxed IrAl and YIr, both begun in the structure of IrAl, which is a calculated one from the Materials Project"}, "ground_state": {"method": "r²SCAN", "program": "dft", "energy_above_hull_meV_per_atom": 211}, "notes_on_the_results": {"notes": ["Among measured and predicted phases the hull is of Y2Ir3Al (R-3m) and IrAl (Pm-3m), and lies 45 meV per atom below the end members in this structure, from which the mixing energy is taken.", "The mixing energy takes the end members on the cell's own k-points, and would be 165.9 meV per atom with them on their usual meshes. In our tests on small cells of metals, the k-points left errors of up to 4 meV per atom in the mixing energy.", "The cell ended with next to no moment.", "The structure is the supercell's average, in IrAl's symmetry, and the atoms lie up to 0.38 Å from its sites. A learned potential took the relaxation's first steps, and DFT finished it.", "The formation energy is relative to fcc Ir, hcp Y (ferromagnetic in r²SCAN, unlike the real metal; the moments lower it by about 40 meV per atom) and fcc Al."]}, "run_times": {"this_property": ["r²SCAN single point, 16 runs: from 3 s (2 atoms, 500 k-points, spin-polarised) to 17 s (2 atoms, 3,000 k-points) on 4 vCPUs (AMD EPYC), summing to 99 s.", "r²SCAN single point, 2 runs: 28 s (4 atoms, 1,500 k-points, spin-polarised) and 3.9 min (60 atoms, 100 k-points) on 16 vCPUs (AMD EPYC).", "r²SCAN relaxation, 10 runs: from 4 s (2 atoms, 3,456 k-points, 5 steps) to 19 s (4 atoms, 486 k-points, spin-polarised, 8 steps) on 4 vCPUs (AMD EPYC), summing to 1.8 min.", "r²SCAN relaxation, 3 runs (spin-polarised, 5 steps): from 15 s (4 atoms, 2,744 k-points) to 9.5 min (60 atoms, 48 k-points) on 16 vCPUs (AMD EPYC), summing to 19 min.", "r²SCAN single point with band energies, 3 runs: from 3 s (2 atoms, 1,458 k-points, bands at 288 k-points) to 25 s (4 atoms, 2,744 k-points, bands at 64 k-points, spin-polarised) on 4 vCPUs (AMD EPYC), summing to 47 s.", "r²SCAN single point with band energies, 2 runs (4 atoms, 2,744 k-points, spin-polarised): 12 s (bands at 256 k-points) and 17 s (bands at 813 k-points) on 16 vCPUs (AMD EPYC).", "r²SCAN single point with density of states (2 atoms, 5,324 k-points): 5 s on 4 vCPUs (AMD EPYC).", "r²SCAN+SOC single point with density of states (2 atoms, 5,324 k-points): 5 s on 4 vCPUs (AMD EPYC).", "The learned potential PET-MAD, first guess at the structure, which DFT may not use (2 atoms): 15 s on 4 vCPUs (AMD EPYC).", "r²SCAN single point, 5 runs (spin-polarised, light settings): from 5 s (4 atoms, 8×8×8 k-mesh) to 19 s (8 atoms, 432 k-points) on 4 vCPUs (AMD EPYC), summing to 56 s.", "The learned potential PET-OMat, relaxations of the shaken end members, with the choice of their supercell (60 atoms): 22 s on 4 vCPUs (AMD EPYC).", "icet and the learned potential PET-OMat, search for a special quasirandom structure, and its relaxation to start DFT from (60 atoms): 52 s on 4 vCPUs (AMD EPYC).", "Together these used 6.7 vCPU-hours.", "Of these, the runs added for a random alloy's supercell (methods run: r²SCAN, a learned potential) used 6.7 vCPU-hours.", "A calculation may also rest on runs that weren't added for it.", "Its runs, timed or not, include those on its pure end members."]}}